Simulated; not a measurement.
{"series": "Core levels after adsorption of HCOOH on α-cristobalite SiO₂(101)", "what_changes": "how the surface is ended", "about": "These values are gathered from the members' own records, and the series may have further members that aren't given here. A pair of members is compared in the methods that have both. The methods disagree on it if two put it in opposite orders, each by more than any stated margin, and it's otherwise too close to tell if one is within that margin. Signs are counted likewise. A percentage is null where the mean size is within the margin. Agreement between methods doesn't show that they're right.", "quantities": [{"quantity": "O 1s binding energy from the clean face's vacuum level, in eV", "methods_and_checks": ["Plane-wave PAW DFT in VASP 6.6.1, as the difference of total energies with and without a core hole, corrected on a surface for the hole's periodic images. Each functional takes the same structure, which r²SCAN+rVV10 in our DFT code relaxed, mostly from a learned potential's proposal. Each element's binding energies are tied to one measured line, so the functionals' agreement on their size shows little, and it's their changes between members that test them. The runs have a frozen core, and on our test molecules r²SCAN's 2p shifts of Al, Si, P and S were on average 6 to 7% larger than all-electron PySCF's, by up to 0.6 eV, and some metals' were off by as large a share or more. A small shift whose initial- and final-state parts nearly cancel can be off by a larger one. A member with unlike atoms of an element gives the sort that its note names. Unless the quantity names an element, that atom can be of another element from one member to the next, as the one that binds comes first. Outside metals each face has its own zero, its vacuum level, so a change of binding energy between faces includes that of their potentials, and spectra wouldn't show it as it stands. Members can differ in their site and coverage, and their own records have the known errors."], "members": [{"member": "α-cristobalite SiO₂(101) with 4.9 single silanols per nm²", "note": "1s of O in HCOOH (which has no bond to the surface), bonded to C; its sort is unchecked against measurements", "r²SCAN": 538.73, "HSE06": 538.71, "PBEsol": 538.78}, {"member": "α-cristobalite SiO₂(101) with 2.4 OSiMe₃ and 2.4 OH per nm²", "note": "1s of O in HCOOH (which has no bond to the surface), bonded to C; its sort is unchecked against measurements", "r²SCAN": 537.51, "HSE06": 537.47, "PBEsol": 537.52}], "agreement": {"margin": 0.1, "all methods": {"on_each_member's_sign": {"agree": 2, "disagree": 0}, "on_each_pair's_order": {"agree": 1, "disagree": 0}}, "HSE06 against r²SCAN": {"on_each_member's_sign": {"agree": 2, "disagree": 0}, "on_each_pair's_order": {"agree": 1, "disagree": 0}, "mean_difference": -0.03, "mean_absolute_difference_as_percent_of_the_mean_size": 0.0, "mean_absolute_difference_in_changes_between_members_as_percent_of_their_mean_size": 1.6}, "PBEsol against r²SCAN": {"on_each_member's_sign": {"agree": 2, "disagree": 0}, "on_each_pair's_order": {"agree": 1, "disagree": 0}, "mean_difference": 0.03, "mean_absolute_difference_as_percent_of_the_mean_size": 0.0, "mean_absolute_difference_in_changes_between_members_as_percent_of_their_mean_size": 3.3}}}, {"quantity": "shift from free HCOOH's O bonded to C, in eV", "methods_and_checks": ["Plane-wave PAW DFT in VASP 6.6.1, as the difference of total energies with and without a core hole, corrected on a surface for the hole's periodic images. Each functional takes the same structure, which r²SCAN+rVV10 in our DFT code relaxed, mostly from a learned potential's proposal. Each element's binding energies are tied to one measured line, so the functionals' agreement on their size shows little, and it's their changes between members that test them. The runs have a frozen core, and on our test molecules r²SCAN's 2p shifts of Al, Si, P and S were on average 6 to 7% larger than all-electron PySCF's, by up to 0.6 eV, and some metals' were off by as large a share or more. A small shift whose initial- and final-state parts nearly cancel can be off by a larger one. A member with unlike atoms of an element gives the sort that its note names. Unless the quantity names an element, that atom can be of another element from one member to the next, as the one that binds comes first. Outside metals each face has its own zero, its vacuum level, so a change of binding energy between faces includes that of their potentials, and spectra wouldn't show it as it stands. Members can differ in their site and coverage, and their own records have the known errors."], "members": [{"member": "α-cristobalite SiO₂(101) with 4.9 single silanols per nm²", "note": "1s of O in HCOOH (which has no bond to the surface), bonded to C; counted from free HCOOH's O bonded to C; its sort is unchecked against measurements", "r²SCAN": -0.15, "HSE06": -0.17}, {"member": "α-cristobalite SiO₂(101) with 2.4 OSiMe₃ and 2.4 OH per nm²", "note": "1s of O in HCOOH (which has no bond to the surface), bonded to C; counted from free HCOOH's O bonded to C; its sort is unchecked against measurements", "r²SCAN": -1.37, "HSE06": -1.4, "PBEsol": -1.44}]}, {"quantity": "C 1s binding energy from the clean face's vacuum level, in eV", "methods_and_checks": ["Plane-wave PAW DFT in VASP 6.6.1, as the difference of total energies with and without a core hole, corrected on a surface for the hole's periodic images. Each functional takes the same structure, which r²SCAN+rVV10 in our DFT code relaxed, mostly from a learned potential's proposal. Each element's binding energies are tied to one measured line, so the functionals' agreement on their size shows little, and it's their changes between members that test them. The runs have a frozen core, and on our test molecules r²SCAN's 2p shifts of Al, Si, P and S were on average 6 to 7% larger than all-electron PySCF's, by up to 0.6 eV, and some metals' were off by as large a share or more. A small shift whose initial- and final-state parts nearly cancel can be off by a larger one. A member with unlike atoms of an element gives the sort that its note names. Unless the quantity names an element, that atom can be of another element from one member to the next, as the one that binds comes first. Outside metals each face has its own zero, its vacuum level, so a change of binding energy between faces includes that of their potentials, and spectra wouldn't show it as it stands. Members can differ in their site and coverage, and their own records have the known errors."], "members": [{"member": "α-cristobalite SiO₂(101) with 4.9 single silanols per nm²", "note": "1s of C in HCOOH (which has no bond to the surface), bonded to H and 2 O; its own record has a doubt; its sort is unchecked against measurements. Its energy was slow to settle, probably as electrons drifted into a level that the hole pulls down, so every functional's value may include some or all of that transfer.", "HSE06": 295.77, "PBEsol": 295.33}, {"member": "α-cristobalite SiO₂(101) with 2.4 OSiMe₃ and 2.4 OH per nm²", "note": "1s of C in HCOOH (which has no bond to the surface), bonded to H and 2 O; its own record has a doubt; its sort is unchecked against measurements. Its energy was slow to settle, probably as electrons drifted into a level that the hole pulls down, so every functional's value may include some or all of that transfer.", "r²SCAN": 294.37, "HSE06": 294.62, "PBEsol": 294.17}]}, {"quantity": "shift from free HCOOH's C bonded to H and 2 O, in eV", "methods_and_checks": ["Plane-wave PAW DFT in VASP 6.6.1, as the difference of total energies with and without a core hole, corrected on a surface for the hole's periodic images. Each functional takes the same structure, which r²SCAN+rVV10 in our DFT code relaxed, mostly from a learned potential's proposal. Each element's binding energies are tied to one measured line, so the functionals' agreement on their size shows little, and it's their changes between members that test them. The runs have a frozen core, and on our test molecules r²SCAN's 2p shifts of Al, Si, P and S were on average 6 to 7% larger than all-electron PySCF's, by up to 0.6 eV, and some metals' were off by as large a share or more. A small shift whose initial- and final-state parts nearly cancel can be off by a larger one. A member with unlike atoms of an element gives the sort that its note names. Unless the quantity names an element, that atom can be of another element from one member to the next, as the one that binds comes first. Outside metals each face has its own zero, its vacuum level, so a change of binding energy between faces includes that of their potentials, and spectra wouldn't show it as it stands. Members can differ in their site and coverage, and their own records have the known errors."], "members": [{"member": "α-cristobalite SiO₂(101) with 4.9 single silanols per nm²", "note": "1s of C in HCOOH (which has no bond to the surface), bonded to H and 2 O; counted from free HCOOH's C bonded to H and 2 O; its own record has a doubt; its sort is unchecked against measurements. Its energy was slow to settle, probably as electrons drifted into a level that the hole pulls down, so every functional's value may include some or all of that transfer.", "HSE06": -0.14, "PBEsol": -0.26}, {"member": "α-cristobalite SiO₂(101) with 2.4 OSiMe₃ and 2.4 OH per nm²", "note": "1s of C in HCOOH (which has no bond to the surface), bonded to H and 2 O; counted from free HCOOH's C bonded to H and 2 O; its own record has a doubt; its sort is unchecked against measurements. Its energy was slow to settle, probably as electrons drifted into a level that the hole pulls down, so every functional's value may include some or all of that transfer.", "r²SCAN": -1.35, "HSE06": -1.3, "PBEsol": -1.42}]}, {"quantity": "shift from free HCOOH's O bonded to H and C, in eV", "methods_and_checks": ["Plane-wave PAW DFT in VASP 6.6.1, as the difference of total energies with and without a core hole, corrected on a surface for the hole's periodic images. Each functional takes the same structure, which r²SCAN+rVV10 in our DFT code relaxed, mostly from a learned potential's proposal. Each element's binding energies are tied to one measured line, so the functionals' agreement on their size shows little, and it's their changes between members that test them. The runs have a frozen core, and on our test molecules r²SCAN's 2p shifts of Al, Si, P and S were on average 6 to 7% larger than all-electron PySCF's, by up to 0.6 eV, and some metals' were off by as large a share or more. A small shift whose initial- and final-state parts nearly cancel can be off by a larger one. A member with unlike atoms of an element gives the sort that its note names. Unless the quantity names an element, that atom can be of another element from one member to the next, as the one that binds comes first. Outside metals each face has its own zero, its vacuum level, so a change of binding energy between faces includes that of their potentials, and spectra wouldn't show it as it stands. Members can differ in their site and coverage, and their own records have the known errors."], "members": [{"member": "α-cristobalite SiO₂(101) with 4.9 single silanols per nm²", "note": "1s of O in HCOOH (which has no bond to the surface), bonded to H and C; counted from free HCOOH's O bonded to H and C; its sort is unchecked against measurements", "r²SCAN": -0.81, "HSE06": -0.81, "PBEsol": -0.87}, {"member": "α-cristobalite SiO₂(101) with 2.4 OSiMe₃ and 2.4 OH per nm²", "note": "1s of O in HCOOH (which has no bond to the surface), bonded to H and C; counted from free HCOOH's O bonded to H and C; its sort is unchecked against measurements", "r²SCAN": -1.87, "HSE06": -1.88, "PBEsol": -1.94}], "agreement": {"margin": 0.1, "all methods": {"on_each_member's_sign": {"agree": 2, "disagree": 0}, "on_each_pair's_order": {"agree": 1, "disagree": 0}}, "HSE06 against r²SCAN": {"on_each_member's_sign": {"agree": 2, "disagree": 0}, "on_each_pair's_order": {"agree": 1, "disagree": 0}, "mean_difference": -0.005, "mean_absolute_difference_as_percent_of_the_mean_size": 0.4, "mean_absolute_difference_in_changes_between_members_as_percent_of_their_mean_size": 0.9}, "PBEsol against r²SCAN": {"on_each_member's_sign": {"agree": 2, "disagree": 0}, "on_each_pair's_order": {"agree": 1, "disagree": 0}, "mean_difference": -0.065, "mean_absolute_difference_as_percent_of_the_mean_size": 4.9, "mean_absolute_difference_in_changes_between_members_as_percent_of_their_mean_size": 0.9}}}]}